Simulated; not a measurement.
{"step": "AlClI2* → AlI2* + Cl*", "covered_by": "Cl*, 6 in the cell, or 6.6 a nm²", "face": "CoAl(110)", "about": "Part of a network of reactions for the thermal atomic layer deposition of CoAl on itself. The slab was cut from the crystal at rev-vdW-DF2's lattice (a = 2.839 Å), and is 6.2 Å thick, with its lowest 50% of atoms held and Al and Co outermost. It's the face that NiAl and RhAl have lowest in rev-vdW-DF2, and its surface energy is 5% above that of CoAl's own lowest, (210), at the middle of the film's range of chemical potentials. In rev-vdW-DF2's tests of this slab with Cl, CO and an adatom, a finer k-mesh than the energies' moved an energy of adsorption by up to 0.02 eV (0.8%), a wider cell (where the site was the same) by 0.006 eV (0.3%), and more held layers by 0.04 eV (1.9%), where the percentages are of those energies' mean size. The clean slab has no moment in rev-vdW-DF2, but r²SCAN+rVV10 has a magnetic state that is 41 meV an atom lower, which isn't used.", "method": "Plane-wave PAW DFT in our DFT code. rev-vdW-DF2 made the structures and vibrations, from starts that learned potentials proposed, and r²SCAN+rVV10, optB88-vdW and RPBE are single points on those structures. optB88-vdW is close kin to rev-vdW-DF2, so their agreement shows little. RPBE has no dispersion, so it binds large fragments too weakly, to the slab and to each other. A star marks what is adsorbed. Energies are electronic, with no zero-point energy unless they say so. PET-MAD ran with D3 dispersion. The slab is Al32Co32, with its lowest 32 atoms held, in a cell of 0.91 nm² by 22.5 Å, with a dipole correction. Its k-mesh is 2×2 shifted for structures and 3×3 shifted for energies, which are extrapolated from a Gaussian smearing of 0.2 eV. Each energy had a search for lower electronic states. rev-vdW-DF2's also tested for a magnet, and the other methods have spin only where it found one. In a bond or a structure the slab's atoms are marked (s) and the layer's (l), and z is from the slab's highest atom under the layer alone. Atoms count as bonded within 1.22 times the sum of their covalent radii plus 0.1 Å, and hollows of different stacking aren't told apart. Wavenumbers are with the slab held still, so by the reduced mass the stretch of a bond to one of its atoms is too low, by up to about half where that atom is much the lighter. The layer is held still too, so the stretch of a heavy atom's bond to one of its light atoms can be several times too low. The layer's copies are spectators, and whatever the equation names is added to them. Every structure has that same count, which stay whole on the slab but are arranged anew, and its energy is taken against the layer alone, as its own search arranged it, which needn't be the lowest way. What is added can squeeze the spectators into the rest of a small cell, which can cost more than on a wide face at this coverage. Only a metal atom that is added, bare or in a complex, may bond to spectators, and not if one of its ligands is their like. Any other bond to one counts as another species, and so as another step. Whether such a layer would form, or last at a process's temperature, isn't tested here. Each reactant and product is at its lowest found, in a cell of its own with the whole layer.", "the_layer_alone_in_rev-vdW-DF2": {"copies_by_their_bonds": {"Cl to 2 Al and 1 Co": 2, "Cl to 1 Al and 2 Co": 2, "Cl to 1 Al and 1 Co": 2}}, "search": "The learned potential PET-MAD began 18 scans and 40 guesses with the bonds half made, tried tops in 64 further arrangements of the spectators, and refined the lowest. DFT tried 2 of its lowest paths, and a lower one may exist. Moves between sites, of the spectators too, are taken to be faster than the step.", "known_errors": ["Against 15 barriers of small molecules on Ru, Rh, Ir and NiAl, derived from measurements (three are those of functionals that match molecular beams, one of them RPBE), the mean absolute error was 0.41 eV (46% of the mean size) in rev-vdW-DF2, 0.50 (55%) in r²SCAN+rVV10, 0.35 (39%) in optB88-vdW and 0.16 (18%) in RPBE. On average rev-vdW-DF2 put the 7 from the gas 0.56 eV (77%) too low, the 5 splittings on the surface 0.29 eV (31%) too low and the 3 recombinations 0.28 eV (22%) too high. In rev-vdW-DF2, 29 differences between them of over 0.2 eV (0.87 on average) were 58% off, and 86% had the right sign. So rev-vdW-DF2 missed our pass mark (0.2 eV and 25%, with differences under 50% off and 85% right in sign). RPBE met it. Trends between faces are barely tested. No measured case had a halogen, a precursor or a large ligand, or was on Mo or a silicide.", "In all 26 whole reactions that were checked against tabulated enthalpies (of metal halides, carbonyls and RuO₄), all four methods put the way from the gaseous precursor to the film too far uphill, by a mean 1.6 to 1.9 eV a molecule (47% to 57% of the mean size). Their spread doesn't show this error, and how it's shared among the steps is unknown.", "That check is of clean faces. Among spectators only two values were checked, water's binding among O on Ru and CO's barrier to burning among O on Rh (with 0.44 of a layer, against the measured 0.5), and the mean absolute error was 0.18 eV (20% of the mean size) in rev-vdW-DF2, 0.33 (37%) in r²SCAN+rVV10, 0.18 (21%) in optB88-vdW and 0.27 (30%) in RPBE. These are too few for a pass.", "A lower arrangement may exist. A fragment that is no step's reactant has seldom had such a start.", "Of 161 random states and tops on covered faces, a search twice as long from another seed found one lower by over 0.1 eV for 29 (18%), by 1.12 eV at most, and only a higher one for 25. It found one for 1 of the 2 that had none.", "In 14 random cases with no spin in the narrower cells, VASP's r²SCAN+rVV10 gave the saddles' heights over their two ends within 0.008 eV of this program's on average (1.0% of their mean size), and 0.04 eV at worst."], "outcome": "In DFT a rough band between a minimum of the reactants and one of the products showed no saddle above both, so the top is the highest minimum on it.", "top_above_the_reactants_eV": {"covered": {"rev-vdW-DF2": 0.62, "r²SCAN+rVV10": 0.62, "optB88-vdW": 0.64, "RPBE": 0.68, "range": "0.06 eV, 9% of their mean size (0.02 eV without RPBE)"}, "clean": {"rev-vdW-DF2": 1.04, "r²SCAN+rVV10": 1.13, "optB88-vdW": 0.95, "RPBE": 1.1}}, "top_above_the_free_molecule_eV": {"covered": {"rev-vdW-DF2": -0.37, "optB88-vdW": -0.38, "RPBE": 1.42, "signs": "differ, but only by RPBE's"}, "clean": {"rev-vdW-DF2": -2.49, "r²SCAN+rVV10": -2.75, "optB88-vdW": -2.38, "RPBE": -1.02}}, "rise_of_the_top_from_the_clean_face_eV": {"rev-vdW-DF2": 2.11, "optB88-vdW": 2.0, "RPBE": 2.44, "range": "0.44 eV, 20% of their mean size (0.11 eV without RPBE)", "signs": "agree"}, "rates": {"about": "By transition-state theory, at kT/h over the highest in free energy of the top and the two sides, with no tunnelling, diffusion or count of equivalent paths. Where two fragments meet, a constant is per site, and is to be multiplied by both coverages. The adsorbate's atoms vibrate harmonically on a rigid slab, with imaginary modes and those under 50 cm⁻¹ raised to that, which understates the entropy of what is loosely bound. They leave out the layer's own vibrations and the entropy of its arrangements. The products apart have no energy here, so no rise to them is counted.", "°C": [200, 300, 400], "forward": {"rev-vdW-DF2_zero_point_change_to_the_top_eV": 0.0, "rev-vdW-DF2_prefactor_over_the_top_at_300_°C_per_s": "1.8e+13", "log10_rate_constant_per_s": {"rev-vdW-DF2": [6.5, 7.8, 8.7], "r²SCAN+rVV10": [6.6, 7.8, 8.7], "optB88-vdW": [6.4, 7.7, 8.6], "RPBE": [6.0, 7.3, 8.3], "range": [0.6, 0.5, 0.4], "range_without_RPBE": [0.2, 0.1, 0.1]}}, "from_the_gas": {"about": "Of an ideal gas that is trapped at every collision, and then either leaves or takes this step, on 15 sites a nm². It assumes a free way to where the path begins, which may be a ready hole in the layer, so the real chance may be orders of magnitude lower.", "collisions_per_site_and_s_at_10_Pa": [4500.0, 4100.0, 3800.0], "log10_chance_per_collision_if_the_way_in_is_free": {"rev-vdW-DF2": [-1.5, -1.9, -2.2], "r²SCAN+rVV10": [-1.1, -1.6, -1.9], "optB88-vdW": [-1.5, -1.9, -2.1], "RPBE": [-20.6, -17.7, -15.6], "range": [19.5, 16.1, 13.7], "range_without_RPBE": [0.4, 0.3, 0.3]}}}, "in_rev-vdW-DF2": {"apart": {"AlClI2*": "Al to 2 Al and 1 Co; Cl to 1 Al; I to 1 Al", "Cl*": "Cl to 1 Al and 2 Co"}, "along_the_path": {"before": {"eV_against_the_top_on_the_structures_mesh": -0.54, "parting_Al1–Cl2_Å": 2.31, "bonded": "Al to 2 Al and 1 Co; Cl to 1 Al; I to 1 Al"}, "top": {"eV_against_the_top_on_the_structures_mesh": 0.0, "parting_Al1–Cl2_Å": 3.39, "bonded": "Al to 2 Al and 1 Co; Cl to 1 Al and 1 Co; I to 1 Al"}, "after": {"eV_against_the_top_on_the_structures_mesh": 0.0, "parting_Al1–Cl2_Å": 3.39, "bonded": "Al to 2 Al and 1 Co; Cl to 1 Al and 1 Co; I to 1 Al"}}, "at_the_top": {"bonds_to_the_slab_Å": {"Al1–Co(s)": [2.29], "Al1–Al(s)": [3.06, 3.1], "Cl2–Al(s)": [2.27], "Cl2–Co(s)": [2.55], "I3–Al(s)": [3.02]}, "own_bonds_Å": {"Al1–I3": 2.61, "Al1–I4": 2.52}, "bader_charge_e": -0.22, "bader_charges_e": {"Al1": 1.79, "Cl2": -0.72, "I3": -0.63, "I4": -0.65}, "work_function_eV": {"the_layer_alone": 5.31, "with_it": 5.59}, "moment_of_the_cell_μB": 0.05, "wavenumbers_cm-1": "20 45 55 64 70 94 110 131 144 256 289 388", "to_the_nearest_spectators_Å": ["Cl2–Cl(l) 3.30", "Cl2–Cl(l) 3.36", "Al1–Cl(l) 3.46"], "structure_Å": "Al1 0.00 0.00 2.08; Cl2 -0.68 3.32 1.94; I3 -2.39 -0.06 3.12; I4 1.47 0.20 4.11; Al(s) -0.68 2.18 -0.02; Al(s) -2.33 -0.08 0.10; Co(s) 0.11 -0.05 -0.21; Co(s) -1.55 4.58 -0.10; Cl(l) 0.82 6.25 1.75; Cl(l) 2.66 3.10 1.64; Cl(l) 0.82 -3.36 1.99"}}, "notes": ["AlI2* is bonded to a spectator, which the reactant and the top weren't allowed to be. So the two sides aren't alike, and no energy or rate is taken from the products.", "In RPBE the reactant lies above the free molecule at this structure, so barriers and rates from that state mean little there."], "doubts": ["The barrier to getting through the layer from the gas has no estimate here, and may be what limits this step.", "Some of these results are doubtful; see the notes after them."], "notes_on_the_results": {"doubts": ["AlClI2* has a moment, but r²SCAN+rVV10 would make the whole slab a magnet. So that method ran without spin, and its energy includes rev-vdW-DF2's change with spin, of -0.02 eV.", "In rev-vdW-DF2 1 of 2 starts of AlClI2* on the clean face didn't stay as they were. The lowest of those became AlClI* + I*, 0.54 eV below the given state, which may be short-lived.", "The top has a moment, but r²SCAN+rVV10 would make the whole slab a magnet. So that method ran without spin, and its energy includes rev-vdW-DF2's change with spin, of -0.11 eV.", "The top had the program's warning on its electronic state: lower energy magnetic state.", "Another path has a saddle in rev-vdW-DF2, at +0.11 eV from this top."]}, "run_times": ["a search for a fragment's layers with the learned potential PET-MAD (80 atoms): 1,915 s on 16 vCPUs (AMD EPYC).", "anneals by molecular dynamics, and relaxations with a learned potential, and not DFT (70 atoms): 101 s on one shared H100.", "relaxations with a learned potential, and not DFT (70 atoms): 1 s on one shared H100.", "rev-vdW-DF2 relaxation of a slab in our DFT code, 5 runs (70 atoms): 36 to 138 s each on 16 vCPUs (AMD EPYC, Intel Xeon).", "rev-vdW-DF2 single point on a slab in our DFT code, with a search for lower electronic states, 6 runs (70 to 74 atoms): 25 to 2,863 s each on 16 vCPUs (AMD EPYC, Intel Xeon).", "a search for a fragment's poses with the learned potential PET-MAD (68 atoms): 520 s on 16 vCPUs (AMD EPYC).", "a search for a step's saddles with the learned potential PET-MAD, 2 runs (68 to 74 atoms): 412 to 1,073 s each on 16 vCPUs (AMD EPYC).", "a search for a fragment's poses among spectators with the learned potential PET-MAD (74 atoms): 204 s on 16 vCPUs (AMD EPYC).", "rev-vdW-DF2 search for a saddle and its ends in our DFT code, with the learned potential PET-MAD choosing the steps, 2 runs (74 atoms): 1,022 to 2,317 s each on 16 vCPUs (AMD EPYC).", "r²SCAN+rVV10 single point on a slab in our DFT code, with a search for lower electronic states, 3 runs (70 to 74 atoms): 124 to 421 s each on 16 vCPUs (AMD EPYC, Intel Xeon).", "optB88-vdW single point on a slab in our DFT code, with a search for lower electronic states, 3 runs (70 to 74 atoms): 33 to 1,478 s each on 16 vCPUs (AMD EPYC, Intel Xeon).", "RPBE single point on a slab in our DFT code, with a search for lower electronic states, 3 runs (70 to 74 atoms): 32 to 1,060 s each on 16 vCPUs (AMD EPYC, Intel Xeon).", "rev-vdW-DF2 force constants of an adsorbate by finite differences in our DFT code, 2 runs (74 atoms): 488 to 602 s each on 16 vCPUs (Intel Xeon)."]}